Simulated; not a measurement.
{"series": "O going under Al₃Ti(110)", "what_changes": "the coverage", "about": "These values are gathered from the members' own records, and the series may have further members that aren't given here. A pair of members is compared in the methods that have both. The methods disagree on it if two put it in opposite orders, each by more than any stated margin, and it's otherwise too close to tell if one is within that margin. Signs are counted likewise. A percentage is null where the mean size is within the margin. Agreement between methods doesn't show that they're right.", "quantities": [{"quantity": "the shallow state's energy over that on the face, in eV", "methods_and_checks": ["Plane-wave PAW DFT in VASP 6.6.1, with its usual datasets at 450 eV. rev-vdW-DF2 made the structures, from the proposals of the learned potential PET-MAD. RPBE, BEEF-vdW and r²SCAN+rVV10 are single points on those, with all lengths scaled to each one's own lattice. The face is an ideal one, in a small cell with no other defect, and energies are electronic unless they say otherwise. The shallow zone is the first 2 to 3 Å under the face, and the deep one the next as many. The values are for one atom going under, while any others stay on the face. Our check against measurements, mostly quoted ones, had only lone atoms in pure metals, with no halogen and only two on a lattice site. It added the interstitials' zero-point energies. For the deepest H's energy against the enthalpy of solution in the bulk, in 14 cases (H), rev-vdW-DF2 was off by a mean 0.11 eV (24% of their mean size), and by 21% in the changes between them, which met our mark. The first figure is 42% in RPBE, 52% in BEEF-vdW and 23% in r²SCAN+rVV10. For the face's state against the deepest, beside the enthalpy of segregation, in 15 cases (C, S, Si and H), rev-vdW-DF2 was off by a mean 0.29 eV (23% of their mean size), and by 56% in the changes between them, which missed our mark. The first figure is 25% in RPBE, 25% in BEEF-vdW and 30% in r²SCAN+rVV10. Those on a lattice site were off by 0.70 eV (50%) and 0.75 eV (79%), against measurements that we had marked beforehand as weak. For the barriers against measured ones, most of which are of diffusion in the bulk and were set beside the inner hop's, in 15 cases (C, H, N and O), rev-vdW-DF2 was off by a mean 0.24 eV (18% of their mean size), and by 34% in the changes between them, which missed our mark. The first figure is 17% in RPBE, 19% in BEEF-vdW and 19% in r²SCAN+rVV10."], "members": [{"member": "1.4 on each nm²", "rev-vdW-DF2": 1.33, "RPBE": 1.55, "BEEF-vdW": 1.58, "r²SCAN+rVV10": 1.56}, {"member": "5.7 on each nm²", "note": "The state on the face isn't the lowest that was found. A structure with a further guest on another site lies 0.09 eV lower, in rev-vdW-DF2 on the structures' mesh, and such structures weren't sought for themselves. The top before the shallow state has a minimum on its inner side that lies 0.30 eV under that side's state, so the barrier from there is that much higher. ", "rev-vdW-DF2": 0.37, "RPBE": 0.41, "BEEF-vdW": 0.36, "r²SCAN+rVV10": 0.39}, {"member": "10.0 on each nm²", "note": "The layer has rebuilt the face, with one of the film's atoms 1.3 Å off its clean site. The film's sites are counted from that form, and other such forms may be lower. The state on the face isn't the lowest that was found. A structure with one of the layer's guests under the face lies 0.45 eV lower, in rev-vdW-DF2 on the structures' mesh, and such structures weren't sought for themselves. The shallow state isn't the lowest that was found. A structure with a further guest on another site lies 0.84 eV lower, in rev-vdW-DF2 on the structures' mesh, and such structures weren't sought for themselves. The top before the shallow state is mainly a motion of other atoms than the one that goes in, so its prefactors are rough. The top before the deep state is mainly a motion of other atoms than the one that goes in, so its prefactors are rough.", "rev-vdW-DF2": 0.1, "RPBE": 0.3, "BEEF-vdW": 0.25, "r²SCAN+rVV10": 0.08}], "agreement": {"margin": 0.05, "all methods": {"on_each_member's_sign": {"agree": 3, "disagree": 0}, "on_each_pair's_order": {"agree": 3, "disagree": 0}}, "RPBE against rev-vdW-DF2": {"on_each_member's_sign": {"agree": 3, "disagree": 0}, "on_each_pair's_order": {"agree": 3, "disagree": 0}, "mean_difference": 0.153, "mean_absolute_difference_as_percent_of_the_mean_size": 25.6, "mean_absolute_difference_in_changes_between_members_as_percent_of_their_mean_size": 14.6}, "BEEF-vdW against rev-vdW-DF2": {"on_each_member's_sign": {"agree": 3, "disagree": 0}, "on_each_pair's_order": {"agree": 3, "disagree": 0}, "mean_difference": 0.13, "mean_absolute_difference_as_percent_of_the_mean_size": 22.8, "mean_absolute_difference_in_changes_between_members_as_percent_of_their_mean_size": 21.1}, "r²SCAN+rVV10 against rev-vdW-DF2": {"on_each_member's_sign": {"agree": 3, "disagree": 0}, "on_each_pair's_order": {"agree": 3, "disagree": 0}, "mean_difference": 0.0767, "mean_absolute_difference_as_percent_of_the_mean_size": 15.0, "mean_absolute_difference_in_changes_between_members_as_percent_of_their_mean_size": 20.3}}}, {"quantity": "the deep state's energy over that on the face, in eV", "methods_and_checks": ["Plane-wave PAW DFT in VASP 6.6.1, with its usual datasets at 450 eV. rev-vdW-DF2 made the structures, from the proposals of the learned potential PET-MAD. RPBE, BEEF-vdW and r²SCAN+rVV10 are single points on those, with all lengths scaled to each one's own lattice. The face is an ideal one, in a small cell with no other defect, and energies are electronic unless they say otherwise. The shallow zone is the first 2 to 3 Å under the face, and the deep one the next as many. The values are for one atom going under, while any others stay on the face. Our check against measurements, mostly quoted ones, had only lone atoms in pure metals, with no halogen and only two on a lattice site. It added the interstitials' zero-point energies. For the deepest H's energy against the enthalpy of solution in the bulk, in 14 cases (H), rev-vdW-DF2 was off by a mean 0.11 eV (24% of their mean size), and by 21% in the changes between them, which met our mark. The first figure is 42% in RPBE, 52% in BEEF-vdW and 23% in r²SCAN+rVV10. For the face's state against the deepest, beside the enthalpy of segregation, in 15 cases (C, S, Si and H), rev-vdW-DF2 was off by a mean 0.29 eV (23% of their mean size), and by 56% in the changes between them, which missed our mark. The first figure is 25% in RPBE, 25% in BEEF-vdW and 30% in r²SCAN+rVV10. Those on a lattice site were off by 0.70 eV (50%) and 0.75 eV (79%), against measurements that we had marked beforehand as weak. For the barriers against measured ones, most of which are of diffusion in the bulk and were set beside the inner hop's, in 15 cases (C, H, N and O), rev-vdW-DF2 was off by a mean 0.24 eV (18% of their mean size), and by 34% in the changes between them, which missed our mark. The first figure is 17% in RPBE, 19% in BEEF-vdW and 19% in r²SCAN+rVV10."], "members": [{"member": "1.4 on each nm²", "rev-vdW-DF2": 1.58, "RPBE": 1.78, "BEEF-vdW": 1.8, "r²SCAN+rVV10": 1.78}, {"member": "5.7 on each nm²", "note": "The state on the face isn't the lowest that was found. A structure with a further guest on another site lies 0.09 eV lower, in rev-vdW-DF2 on the structures' mesh, and such structures weren't sought for themselves. The top before the shallow state has a minimum on its inner side that lies 0.30 eV under that side's state, so the barrier from there is that much higher. ", "rev-vdW-DF2": 1.48, "RPBE": 1.6, "BEEF-vdW": 1.64, "r²SCAN+rVV10": 1.64}, {"member": "10.0 on each nm²", "note": "The layer has rebuilt the face, with one of the film's atoms 1.3 Å off its clean site. The film's sites are counted from that form, and other such forms may be lower. The state on the face isn't the lowest that was found. A structure with one of the layer's guests under the face lies 0.45 eV lower, in rev-vdW-DF2 on the structures' mesh, and such structures weren't sought for themselves. The shallow state isn't the lowest that was found. A structure with a further guest on another site lies 0.84 eV lower, in rev-vdW-DF2 on the structures' mesh, and such structures weren't sought for themselves. The top before the shallow state is mainly a motion of other atoms than the one that goes in, so its prefactors are rough. The top before the deep state is mainly a motion of other atoms than the one that goes in, so its prefactors are rough.", "rev-vdW-DF2": 1.38, "RPBE": 1.64, "BEEF-vdW": 1.65, "r²SCAN+rVV10": 1.56}], "agreement": {"margin": 0.05, "all methods": {"on_each_member's_sign": {"agree": 3, "disagree": 0}, "on_each_pair's_order": {"agree": 2, "disagree": 0, "too_close_to_tell": 1}}, "RPBE against rev-vdW-DF2": {"on_each_member's_sign": {"agree": 3, "disagree": 0}, "on_each_pair's_order": {"agree": 2, "disagree": 0, "too_close_to_tell": 1}, "mean_difference": 0.193, "mean_absolute_difference_as_percent_of_the_mean_size": 13.1, "mean_absolute_difference_in_changes_between_members_as_percent_of_their_mean_size": 70.0}, "BEEF-vdW against rev-vdW-DF2": {"on_each_member's_sign": {"agree": 3, "disagree": 0}, "on_each_pair's_order": {"agree": 2, "disagree": 0, "too_close_to_tell": 1}, "mean_difference": 0.217, "mean_absolute_difference_as_percent_of_the_mean_size": 14.6, "mean_absolute_difference_in_changes_between_members_as_percent_of_their_mean_size": 55.0}, "r²SCAN+rVV10 against rev-vdW-DF2": {"on_each_member's_sign": {"agree": 3, "disagree": 0}, "on_each_pair's_order": {"agree": 3, "disagree": 0}, "mean_difference": 0.18, "mean_absolute_difference_as_percent_of_the_mean_size": 12.2, "mean_absolute_difference_in_changes_between_members_as_percent_of_their_mean_size": 20.0}}}, {"quantity": "the barrier from the shallow state to the deep state, in eV", "methods_and_checks": ["Plane-wave PAW DFT in VASP 6.6.1, with its usual datasets at 450 eV. rev-vdW-DF2 made the structures, from the proposals of the learned potential PET-MAD. RPBE, BEEF-vdW and r²SCAN+rVV10 are single points on those, with all lengths scaled to each one's own lattice. The face is an ideal one, in a small cell with no other defect, and energies are electronic unless they say otherwise. The shallow zone is the first 2 to 3 Å under the face, and the deep one the next as many. The values are for one atom going under, while any others stay on the face. Our check against measurements, mostly quoted ones, had only lone atoms in pure metals, with no halogen and only two on a lattice site. It added the interstitials' zero-point energies. For the deepest H's energy against the enthalpy of solution in the bulk, in 14 cases (H), rev-vdW-DF2 was off by a mean 0.11 eV (24% of their mean size), and by 21% in the changes between them, which met our mark. The first figure is 42% in RPBE, 52% in BEEF-vdW and 23% in r²SCAN+rVV10. For the face's state against the deepest, beside the enthalpy of segregation, in 15 cases (C, S, Si and H), rev-vdW-DF2 was off by a mean 0.29 eV (23% of their mean size), and by 56% in the changes between them, which missed our mark. The first figure is 25% in RPBE, 25% in BEEF-vdW and 30% in r²SCAN+rVV10. Those on a lattice site were off by 0.70 eV (50%) and 0.75 eV (79%), against measurements that we had marked beforehand as weak. For the barriers against measured ones, most of which are of diffusion in the bulk and were set beside the inner hop's, in 15 cases (C, H, N and O), rev-vdW-DF2 was off by a mean 0.24 eV (18% of their mean size), and by 34% in the changes between them, which missed our mark. The first figure is 17% in RPBE, 19% in BEEF-vdW and 19% in r²SCAN+rVV10."], "members": [{"member": "1.4 on each nm²", "rev-vdW-DF2": 0.44, "RPBE": 0.38, "BEEF-vdW": 0.4, "r²SCAN+rVV10": 0.48}, {"member": "10.0 on each nm²", "note": "The layer has rebuilt the face, with one of the film's atoms 1.3 Å off its clean site. The film's sites are counted from that form, and other such forms may be lower. The state on the face isn't the lowest that was found. A structure with one of the layer's guests under the face lies 0.45 eV lower, in rev-vdW-DF2 on the structures' mesh, and such structures weren't sought for themselves. The shallow state isn't the lowest that was found. A structure with a further guest on another site lies 0.84 eV lower, in rev-vdW-DF2 on the structures' mesh, and such structures weren't sought for themselves. The top before the shallow state is mainly a motion of other atoms than the one that goes in, so its prefactors are rough. The top before the deep state is mainly a motion of other atoms than the one that goes in, so its prefactors are rough.", "rev-vdW-DF2": 1.42, "RPBE": 1.41, "BEEF-vdW": 1.53, "r²SCAN+rVV10": 1.58}], "agreement": {"margin": 0.05, "all methods": {"on_each_member's_sign": {"agree": 2, "disagree": 0}, "on_each_pair's_order": {"agree": 1, "disagree": 0}}, "RPBE against rev-vdW-DF2": {"on_each_member's_sign": {"agree": 2, "disagree": 0}, "on_each_pair's_order": {"agree": 1, "disagree": 0}, "mean_difference": -0.035, "mean_absolute_difference_as_percent_of_the_mean_size": 3.8, "mean_absolute_difference_in_changes_between_members_as_percent_of_their_mean_size": 5.1}, "BEEF-vdW against rev-vdW-DF2": {"on_each_member's_sign": {"agree": 2, "disagree": 0}, "on_each_pair's_order": {"agree": 1, "disagree": 0}, "mean_difference": 0.035, "mean_absolute_difference_as_percent_of_the_mean_size": 8.1, "mean_absolute_difference_in_changes_between_members_as_percent_of_their_mean_size": 15.3}, "r²SCAN+rVV10 against rev-vdW-DF2": {"on_each_member's_sign": {"agree": 2, "disagree": 0}, "on_each_pair's_order": {"agree": 1, "disagree": 0}, "mean_difference": 0.1, "mean_absolute_difference_as_percent_of_the_mean_size": 10.8, "mean_absolute_difference_in_changes_between_members_as_percent_of_their_mean_size": 12.2}}}]}